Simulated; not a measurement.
{"formula": "RuS2", "space_group": "Pa-3", "property": "relaxed structure and ground state", "method": {"name": "MS2", "program": "VASP 6.6.1", "in_general": "The crystal is relaxed with density functional theory in VASP, a plane-wave PAW code, using MS2, a meta-GGA functional, with spin. DFT starts from a learned potential's guess (PET-MAD or PET-OMat) where that lies near the starting structure, and from the starting structure too where the guess goes far. A few collinear magnetic orders are tried wherever a moment survives, and the relaxation keeps the starting symmetry unless such an order lowers it. All this is at 0 K, for perfectly ordered crystals, without zero-point energy, spin–orbit coupling, a Hubbard U or long-range dispersion forces. VASP gives the energies, forces and stresses, and our own optimiser moves the atoms and the cell, with the stress corrected for the finite cutoff. In our tests, runs on one structure settled in states up to 0.17 eV per atom apart, and volumes were up to 8% too small."}, "values": {"volume_Å3_per_atom": 14.9, "density_g_per_cm3": 6.14, "formation_energy_eV_per_atom": -0.646, "band_gap_eV": 1.36, "least_direct_gap_eV": 1.6, "magnetic_order": "none"}, "structure": {"cell": {"a": 5.633}, "sites": [["Ru", "4a", 0, 0, 0], ["S", "8c", 0.3899, 0.3899, 0.3899]], "relaxed_in": "MS2", "starting_structure": "a measured one from the Crystallography Open Database", "before_relaxation": {"space_group": "Pa-3", "cell": {"a": 5.611}, "sites": [["Ru", "4a", 0, 0, 0], ["S", "8c", 0.3883, 0.3883, 0.3883]]}}, "measured": ["Measured at an unlisted temperature: a = 5.611 Å (Lutz et al., Acta Crystallographica C, 1990; COD 9016356). The relaxed volume is 1.2% larger. In the measured cell, the relaxed fractional coordinates put every atom within 0.02 Å of its measured place."], "notes_on_the_results": {"notes": ["Relaxed RuS₂: space group Pa-3, 12 atoms in the primitive cell, 14.90 Å³ per atom, 6.14 g/cm³", "Neighbours: Ru has 6 S at 2.36 Å [RuS₆ octahedron, angles 86 to 94°]. S has 1 S at 2.15 Å and 3 Ru at 2.36 Å. The shortest Ru–Ru distance is 3.98 Å.", "Formation energy: −0.646 eV per atom, from hcp Ru (space group P6_3/mmc) and orthorhombic S₈ (space group Fddd).", "Magnetism: no moments survive from a start with parallel spins.", "Band gap (MS2): 1.36 eV, indirect, from a point near k = (0.44, 0, 0) to Γ. The least direct gap is 1.60 eV, at Γ. Here k is in the reciprocal axes of the conventional cell."]}, "run_times": {"this_calculation": ["VASP, MS2 single point, 2 runs (12 atoms): 1.7 min (108 k-points) and 2.1 min (32 k-points, spin-polarised, light settings) on 4 vCPUs.", "The learned potential PET-OMat, finite-difference Hessian to precondition DFT's relaxation (12 atoms): 9 s on 4 vCPUs (AMD EPYC).", "VASP, MS2 relaxation (12 atoms, 32 k-points, 5 steps): 4.7 min on 4 vCPUs (Intel Xeon).", "VASP, MS2 single point with band energies (12 atoms, 54 k-points, bands at 64 k-points): 7.2 min on 4 vCPUs (AMD EPYC).", "Together these used 63 vCPU-minutes."]}}